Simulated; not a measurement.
{"formula": "KPdHCl6", "space_group": "P-1", "property": "effective masses", "method": {"name": "r²SCAN+rVV10 without spin–orbit coupling or phonons, as the bare bands' conductivity masses, averaged over each edge's carriers at 300 K", "program": "The DFT code and BoltzTraP2 26.3.1"}, "notes": ["A carrier's mass is the harmonic mean over directions.", "The distance to the next band is the least at one k-point, among the states within 0.1 eV of the edge.", "Coordinates of k are in the reciprocal axes of the conventional cell.", "The remaining notes are on the crystal's structure and ground state.", "In our tests on compounds of Rh, Ir, Pd, Pt or Au with oxygen or a halogen, the gap in r²SCAN+rVV10 was typically 30 to 50% narrower than HSE06's, which may itself be too wide."], "caution": "Some of these results are doubtful; see the notes after them.", "structure": {"cell": {"a": 5.86, "b": 5.907, "c": 6.335, "alpha": 74.87, "beta": 75.58, "gamma": 93.33}, "sites": [["K", "1a", 0, 0, 0], ["Pd", "1h", 0.5, 0.5, 0.5], ["H", "1g", 0, 0.5, 0.5], ["Cl", "2i", 0.2596, 0.5542, 0.8316], ["Cl", "2i", 0.1654, 0.3125, 0.4488], ["Cl", "2i", 0.4353, 0.8597, 0.2797]], "relaxed_in": "r²SCAN+rVV10", "starting_structure": "a calculated one from the Alexandria database"}, "values": {"electron_mass_mₑ": 3.7, "electron_masses_by_direction_mₑ": {"at 11° from [10−1]": 1.9, "at 17° from [111]": 3.9, "at 12° from [1−11]": 34}, "electron_density_of_states_mass_mₑ": 7.5, "effective_density_of_conduction_states_at_300_K_per_cm3": 5.1e+20, "conduction_bottom_at": "zone-boundary point k = (0.5, 0.5, 0.5)", "distance_to_the_next_conduction_band_eV": 0.3, "hole_mass_mₑ": 4.2, "hole_masses_by_direction_mₑ": {"at 16° from [01−1]": 2.6, "at 16° from [011]": 3.8, "at 12° from the normal to the bc plane": 17}, "hole_density_of_states_mass_mₑ": 4.9, "effective_density_of_valence_states_at_300_K_per_cm3": 2.7e+20, "valence_top_at": "zone-boundary point k = (0.5, −0.5, 0)", "distance_to_the_next_valence_band_eV": 0.15}, "ground_state": {"method": "r²SCAN+rVV10", "program": "dft", "energy_above_hull_meV_per_atom": 50, "magnetic_order": "none"}, "notes_on_the_results": {"notes": ["The gap of these bands, 1.18 eV, is well under HSE06's with spin–orbit coupling, 2.15, so their edges may be other states than the real ones, or have other shapes.", "The remaining notes are on the crystal's structure and ground state.", "The crystal's relaxation moved far from the starting structure."], "on_the_method": {"known_error": "We have no test on bands as narrow as its electrons' and holes', whose masses depend strongly on the functional, and whose real carriers often hop as small polarons."}}, "run_times": {"this_property": ["r²SCAN+rVV10 single point with band energies, 5 runs (9 atoms, 48 k-points): from 11 s (bands at 123 k-points) to 13 s (bands at 305 k-points) on 16 vCPUs (Intel Xeon), summing to 59 s.", "r²SCAN+rVV10 single point with band energies (9 atoms, 48 k-points, bands at 1 k-point): 12 s on 4 vCPUs (Intel Xeon).", "BoltzTraP2, band interpolation and Boltzmann transport (9 atoms, 6 bands, 657 irreducible k-points): 13 s on 4 vCPUs (Intel Xeon).", "Together these used 17 vCPU-minutes."]}}